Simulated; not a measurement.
{"formula": "La12Co6Te", "space_group": "Im-3", "property": "magnetic ordering temperature, exchange couplings and magnons", "method": {"name": "r²SCAN linear response, with a classical Monte Carlo", "program": "The DFT code and UppASD 6.0.2"}, "notes": ["The spins are turned slightly, with all the electrons free to relax, and the energy is mapped on E = −Σ J e·e over pairs of unit vectors, so a positive J favours parallel spins.", "The model leaves out anisotropy, which can hold a collinear order against a small gain.", "The Curie–Weiss temperature is much rougher than an ordering temperature, and can have the wrong sign where couplings compete.", "A coupling's neighbours are the number of such pairs that an atom of its first site has, on average.", "The values leave out spin–orbit coupling.", "The remaining notes are on the crystal's structure and ground state.", "r²SCAN can give a metal moments that are too large, or that the real one lacks, and can choose the wrong order."], "caution": "Some of these results are doubtful; see the notes after them.", "values": {"curie_temperature_K": null, "mean_field_temperature_K": null, "curie_weiss_temperature_K": 124, "model_keeps_the_order": false, "magnon_bandwidth_meV": null, "mean_spins_by_hirshfeld_partitioning_μB": {"Co": 0.77}, "chief_couplings": [{"pair": "Co–Co", "distance_Å": 2.26, "neighbours": 1, "spins": "parallel", "J_meV": 60.4}, {"pair": "Co–Co", "distance_Å": 4.16, "neighbours": 4, "spins": "67% opposed", "J_meV": -4.9}, {"pair": "Co–Co", "distance_Å": 6.36, "neighbours": 4, "spins": "67% opposed", "J_meV": {"from": 2.5, "to": 3.6}}, {"pair": "Co–Co", "distance_Å": 6.6, "neighbours": 8, "spins": "67% opposed", "J_meV": -2.4}, {"pair": "Co–Co", "distance_Å": 8.17, "neighbours": 8, "spins": "67% opposed", "J_meV": -0.6}]}, "structure": {"cell": {"a": 10.259}, "sites": [["La", "24g", 0, 0.1949, 0.3143], ["Co", "12e", 0.1103, 0, 0.5], ["Te", "2a", 0, 0, 0]], "relaxed_in": "r²SCAN", "starting_structure": "a calculated one from the Alexandria database"}, "ground_state": {"method": "r²SCAN", "program": "dft", "energy_above_hull_meV_per_atom": 82, "magnetic_order": "ferrimagnetic"}, "notes_on_the_results": {"notes": ["In this calculation it is a metal. The moment on La (0.19 μB) counts as induced, and not as a spin. Induced moments are by Hirshfeld's partitioning. The spins of Co are given the atoms' own moments, by Hirshfeld's partitioning, since the DFT code's figure for the moment that turns with each is much smaller, or of the other sign. The magnons depend on that choice, and are rough.", "All of one atom's couplings add up to: Co +77.4 meV. In such a sum each counts as positive where it favours this order. The model fades them out between 12 and 24 Å, and each sum is of the faded ones, though the chief couplings are given whole. Pairs that the crystal's symmetry relates have different couplings in this order, which no Heisenberg model on a rigid lattice would give. One cause may be that the order strains the cell, so that the pairs' lengths differ from those listed by up to 0.02 Å. The couplings are therefore averaged, and then add up to: Co +76.6 meV. In the model, parallel spins lie 22 meV per spin above this order, with the structure held.", "Cooled in UppASD, the model ends in a spiral or canted state, 2.8 meV per spin below this order. That gain is 6.8% of the cooled state's energy. In that state the Co–Co pairs at 4.16 Å that are parallel in this order have a mean cosine of −0.50, and the Co–Co pairs at 6.60 Å that are parallel in this order have a mean cosine of −0.50. That is for the averaged couplings. With those that were calculated, a small turn lowers this order's energy markedly, so a canted state or another order may lie lower.", "In a classical Monte Carlo (UppASD) the cooled state orders at 106 K, against 318 K in mean field. Since that state isn't the collinear order that was calculated, neither of its temperatures is given as a value. Couplings from small turns may not hold so far from the calculated order, so they suggest only that turning some spins would lower it. Moments this small change their size as they turn, which the model leaves out, so the temperatures may be wrong by a factor of two or more. In a ferrimagnet the Curie–Weiss temperature describes only the susceptibility far above the transition, and says little about the transition itself.", "The response is on a k-mesh of 192 points, with a smearing of 0.1 eV.", "A metal's distant couplings converge slowly. In our test on 142 metals of up to 16 atoms, by the force theorem, a k-mesh 1.5 times as fine, with the couplings faded out by 36 Å, changed the mean-field temperature by a median 1%. It changed those stiffnesses and magnon speeds that we would give as values by a median 3%, and one in ten by over 14%, and it reversed the order's stability against small turns in 9 of the metals.", "The remaining notes are on the crystal's structure and ground state.", "A non-collinear magnetic order, of which none was calculated, is likely to be lower.", "In its magnetic order, a distortion strains the crystal by up to 0.3% and shifts atoms by up to 0.01 Å, which is averaged out in the structure that is given."]}, "run_times": {"this_property": ["r²SCAN single point (19 atoms, 3×3×3 k-mesh, spin-polarised, light settings): 61 s on 4 vCPUs (Intel Xeon).", "r²SCAN single point with exchange couplings (19 atoms, 192 k-points, spin-polarised): 25 min on 16 vCPUs (Intel Xeon).", "UppASD, classical Heisenberg Monte Carlo temperature scan with the model's ground state (6 spins and 1,933 couplings per cell, supercells of some thousands of spins): 5.2 min on 2 vCPUs (Intel Xeon).", "Together these used 6.9 vCPU-hours."]}}